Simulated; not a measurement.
{"formula": "SnP3", "space_group": "R-3m", "property": "electric field gradients and quadrupole couplings", "method": {"name": "r²SCAN", "program": "dft", "known_error": "In our tests on 74 crystals, 83 quadrupole couplings of various elements lay typically 10% from the measured ones, and within 25% four times in five, though small ones can be far off."}, "notes": ["The gradients are for atoms at rest. Vzz is the tensor's principal value of largest size.", "Spin–orbit coupling is left out, which can move the gradients at and beside Sn. In our tests it moved some heavy elements' by next to nothing, and Bi's in Bi₂Se₃ by over half."], "caution": "Some of these results are doubtful; see the notes after them.", "values": {"sites": {"Sn": {"Vzz_1e21_V_per_m2": -0.6, "asymmetry": 0.0}, "P": {"Vzz_1e21_V_per_m2": 4.18, "asymmetry": 0.55, "Vzz_axis": "at right angles to c"}}}, "structure": {"cell": {"a": 7.401, "c": 10.768}, "sites": [["Sn", "6c", 0, 0, 0.2456], ["P", "18h", 0.1532, 0.8468, 0.5481]], "relaxed_in": "r²SCAN", "starting_structure": "a measured one from the Crystallography Open Database"}, "ground_state": {"method": "r²SCAN", "program": "dft", "energy_above_hull_meV_per_atom": 4, "magnetic_order": "none"}, "notes_on_the_results": {"notes": ["By Löwdin's projections, P's p orbital along the axis of Vzz holds 0.98 electrons, and the two across it 1.22 each on average. These counts move charge from anions to cations, so they compare only between sites with like neighbours, and to about 0.03 electron. They can explain a change of tens of percent in a gradient, but no smaller one.", "At Sn, a coarser mesh of k-points may change the gradient by up to a quarter, or by 0.04 × 10²¹ V/m² where it is small."]}, "run_times": {"this_property": ["r²SCAN single point with electric field gradients, 2 runs (8 atoms): 3 s (1,372 k-points) and 8 s (2,916 k-points) on 16 vCPUs (AMD EPYC).", "r²SCAN single point (8 atoms, 9×9×9 k-mesh): 14 s on 4 vCPUs (Intel Xeon).", "Together these used 3.9 vCPU-minutes."]}}